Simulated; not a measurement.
{"formula": "Sr7CaRh2O12", "space_group": "R32", "property": "dielectric response", "method": {"name": "PBEsol+U (U = 3.5 eV on Rh) perturbation theory, at 0 K, in its magnetic order and averaged over that order's domains", "program": "dft", "known_error": "In our tests of PBEsol on magnetic insulators, nearly all with a U, the electronic permittivity was typically 17% above the measured one (17 crystals, whose mean errors ran from 5 to 40%), and the static one typically 15% off, mostly too high, and at worst by about 43% (19, many measured at room temperature), but no tested crystal had a moment on a 4d or 5d metal."}, "notes": ["The indices and the reflectance, at normal incidence, hold well below the gap and above the vibrations, and the polarisability is by Clausius and Mossotti's relation. A single permittivity is a mean over directions, and the single index and the reflectance follow from the mean electronic permittivity. The principal indices are listed lowest first, and the birefringence is their spread.", "Tensors have x along a and y in the plane of a and b, and a Born tensor is that of the atom at its site's listed position, with a row for each direction of the field. An element's sites are numbered in the structure's order.", "The listed frequencies are harmonic, at Γ and transverse, with each degenerate set given once. Stability away from Γ wasn't calculated.", "The static permittivity is for a cell that keeps its shape, so it leaves out any part from a piezoelectric strain.", "The remaining notes are on the crystal's structure and ground state.", "r²SCAN can choose the wrong magnetic order, or give one to a crystal that really has none."], "caution": "Some of these results are doubtful; see the notes after them.", "values": {"static_permittivity": 16.7, "electronic_permittivity": 6.34, "ionic_permittivity": 10.4, "refractive_index": 2.52, "principal_refractive_indices": [2.445, 2.553, 2.553], "birefringence": 0.108, "reflectance_below_the_gap": 0.186, "electronic_polarisability_Å3_per_formula_unit": 47.5, "static_permittivity_tensor": [[17.4, 0, 0], [0, 17.4, 0], [0, 0, 15.4]], "electronic_permittivity_tensor": [[6.52, 0, 0], [0, 6.52, 0], [0, 0, 5.98]], "born_charges_e": [{"site": "Sr1", "mean": 2.43, "tensor": [[1.6, 0, 0], [0, 1.6, 0], [0, 0, 4.1]]}, {"site": "Sr2", "mean": 2.65, "tensor": [[2.5, 0, 0], [0, 3.07, 0.6], [0, 0.47, 2.37]]}, {"site": "Sr3", "mean": 2.64, "tensor": [[2.6, 0, 0], [0, 2.97, 0.56], [0, 0.43, 2.35]]}, {"site": "Ca", "mean": 2.27, "tensor": [[1.46, 0, 0], [0, 1.46, 0], [0, 0, 3.91]]}, {"site": "Rh", "mean": 3.19, "tensor": [[3.21, 0.1, 0], [-0.1, 3.21, 0], [0, 0, 3.15]]}, {"site": "O1", "mean": -2.27, "tensor": [[-1.87, 0.44, -0.37], [0.32, -2.53, 0.76], [-0.29, 0.62, -2.39]]}, {"site": "O2", "mean": -2.23, "tensor": [[-1.97, 0.44, 0.51], [0.52, -2.35, -0.69], [0.45, -0.64, -2.35]]}], "infrared_active_frequencies_cm-1": [97, 114, 115, 117, 125, 139, 140, 153, 164, 165, 179, 184, 192, 213, 225, 252, 253, 287, 291, 317, 335, 340, 366, 380, 381, 407, 408, 449, 450, 468, 499, 513, 536], "permittivity_that_each_adds": [0.25, 0.25, 0.01, 0.0, 0.05, 0.64, 0.41, 0.08, 1.44, 0.12, 0.77, 2.07, 0.0, 0.07, 0.38, 0.0, 0.01, 0.74, 0.03, 0.24, 0.11, 0.01, 0.04, 0.01, 0.36, 0.4, 0.01, 0.83, 0.44, 0.27, 0.01, 0.32, 0.01], "other_optical_frequencies_cm-1": [112, 153, 196, 218, 294, 434, 472, 495, 567], "highest_polar_longitudinal_frequency_cm-1": 565}, "structure": {"cell": {"a": 9.723, "c": 11.646}, "sites": [["Sr", "3a", 0, 0, 0], ["Sr", "9d", 0.3672, 0, 0], ["Sr", "9e", 0.635, 0, 0.5], ["Ca", "3b", 0, 0, 0.5], ["Rh", "6c", 0, 0, 0.2536], ["O", "18f", 0.0252, 0.1828, 0.1523], ["O", "18f", 0.025, 0.8445, 0.6436]], "relaxed_in": "r²SCAN", "starting_structure": "a guess, made by putting other elements into another crystal's structure, and relaxing or resizing it with learned potentials"}, "ground_state": {"method": "r²SCAN", "program": "dft", "energy_above_hull_meV_per_atom": 2, "magnetic_order": "ferromagnetic"}, "notes_on_the_results": {"notes": ["Those differ slightly, which adds to the error of any difference between the runs, and can by itself fail a check.", "In r²SCAN the gap is under 0.3 eV, so the crystal was relaxed again in PBEsol+U, with a U of 3.5 eV on Rh. These results are for that crystal, and the structure that is given is the one from which it began. The new cell is 2.2% smaller, and its gap on the k-mesh is 0.31 eV.", "The k-mesh may be coarse for the vibrations. It wasn't refined further, since a small error in their forces would change the static permittivity by under 4%.", "The least direct gap is only 0.31 eV in PBEsol+U, whose gaps are usually too narrow, so the electronic permittivity and the figures that grow with it may be too large. In our tests r²SCAN's ε∞ was 7% above measurement in GaAs, but 29% in Cu₂O, whose band edge has d states.", "Of the 10.4 that the ions add to the mean permittivity, 2.07 comes from the vibration at 184 cm⁻¹ (kinetic energy 67% Sr, 19% O and 11% Rh) and 1.44 from that at 164 cm⁻¹ (44% Rh, 29% Sr and 26% O). The lowest vibration that adds 0.1 or more is at 97 cm⁻¹ (76% Sr and 13% O), and adds 0.25. The polar vibrations' mean frequency, weighted by what each adds and taken over inverse squares, is 190 cm⁻¹.", "The lowest optical vibration's kinetic energy is 76% Sr and 13% O, and the highest one's 100% O.", "With so narrow a gap the electronic permittivity can be far off.", "A separate calculation in HSE06, on the structure that is given, gave a mean electronic permittivity of 4.35. HSE06 was usually the nearer to measurement in our tests on magnets, so this record's electronic permittivity and indices may be too high by more than its known error says. But with so narrow a gap HSE06's can be far off too.", "The remaining notes are on the crystal's structure and ground state.", "A distortion to a lower symmetry strains the crystal by up to 0.8% and shifts atoms by up to 0.04 Å, which is averaged out in the structure that is given.", "Without a U, the gap in r²SCAN of a compound with moments on an open d shell can be several times too narrow.", "The ground state leaves out spin–orbit coupling, which is strong on Rh, and can change or remove the moments, and with them the order and any gap."]}, "run_times": {"this_property": ["PBEsol+U single point, 8 runs (22 atoms, spin-polarised): from 24 s (16 k-points, light settings) to 67 s (32 k-points) on 4 vCPUs (Intel Xeon), summing to 5.5 min.", "PBEsol+U single point (22 atoms, 128 k-points, spin-polarised): 46 s on 16 vCPUs (Intel Xeon).", "PBEsol+U search for the lowest filling of the orbitals, 2 runs (22 atoms, 12 k-points, spin-polarised, light settings): 32 s to 7.1 min each on 4 vCPUs (Intel Xeon).", "PBEsol+U relaxation, 2 runs (22 atoms, spin-polarised): 45 s (128 k-points, 2 steps) and 60 s (54 k-points, 7 steps) on 16 vCPUs (Intel Xeon).", "PBEsol+U single point (22 atoms, 16 k-points, spin-polarised, light settings): 52 s on 4 vCPUs (Intel Xeon).", "PBEsol+U single point with band energies, 2 runs (22 atoms, 128 k-points, spin-polarised): 35 s (bands at 129 k-points) and 49 s (bands at 5 k-points) on 16 vCPUs.", "PBEsol+U DFPT Γ-point phonons, permittivity and Born charges with their ground state (22 atoms, 128 k-points, further k-points of its own for the field's response, spin-polarised): 15 min on 16 vCPUs (Intel Xeon).", "Together these used 6.0 vCPU-hours."]}}